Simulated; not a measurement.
{"formula": "CaMn2Bi2", "space_group": "P-3m1", "property": "magnetic ground state among collinear orders", "method": {"name": "r²SCAN+rVV10", "program": "dft", "known_error": "On insulators without a U in our tests, it told rightly whether a magnet has a net moment or is an antiferromagnet in 124 of 135, missed measured ordered moments by 0.4 μB on average, and gave an order to 9 of 22 that really have none. Its competing phases and elements may have used one too. Put on one zero, their energies agreed within 0.13 meV per atom in nine of ten, but about one magnetic run in fifty ended in another state."}, "notes": ["The moments are spins alone, and a site's is that within a sphere whose radius is about 0.4 of its atom's shortest bond.", "The values with spin–orbit coupling rest on a further run, with no atom moved and the spins started along c. All the others leave it out.", "The ground state's two gaps alone don't show whether spin–orbit coupling has inverted the bands.", "Without spin–orbit coupling, the gap in r²SCAN+rVV10 of a compound of Pb, Bi or Po can be far wider than the real one, as it is in PbTe and Bi₂Te₃.", "With spin–orbit coupling a gap in r²SCAN+rVV10 is usually too narrow, unless the bands are inverted, so it needn't be nearer the real one than the gap without."], "caution": "Some of these results are doubtful; see the notes after them.", "structure": {"cell": {"a": 4.596, "c": 7.561}, "sites": [["Ca", "1a", 0, 0, 0], ["Mn", "2d", "1/3", "2/3", 0.3834], ["Bi", "2d", "1/3", "2/3", 0.7519]], "relaxed_in": "r²SCAN+rVV10", "starting_structure": "a calculated one from the Materials Project"}, "values": {"magnetic_order": "antiferromagnetic", "kind_of_order_is_decided_in_this_method": true, "net_moment_μB_per_formula_unit": 0.0, "site_moments_μB": {"Mn": [4.31, -4.31]}, "with_spin_orbit": {"sizes_of_spin_moments_μB": {"Mn": 4.31}}, "without_it_on_the_same_k_points": {"sizes_of_spin_moments_μB": {"Mn": 4.31}}, "list_of_orders": [{"order": "the ground state's order (spins opposed in all of the Mn–Mn pairs at 3.29 Å, all at 5.69 Å and all at 6.31 Å)", "energy_meV_per_magnetic_atom": -195}, {"order": "spins opposed in all of the Mn–Mn pairs at 3.29 Å, all at 5.69 Å and none at 6.31 Å", "energy_meV_per_magnetic_atom": -185}, {"order": "spins opposed in 2/3 of the Mn–Mn pairs at 3.29 Å, 1/3 at 5.69 Å and 1/3 at 6.31 Å", "energy_meV_per_magnetic_atom": -182}, {"order": "spins opposed in 2/3 of the Mn–Mn pairs at 3.29 Å, none at 5.69 Å and 1/3 at 6.31 Å", "energy_meV_per_magnetic_atom": -178}, {"order": "parallel spins", "energy_meV_per_magnetic_atom": 0}]}, "measured": ["The measured magnetic order is antiferromagnetic, in a collinear pattern, by neutron diffraction, at low temperature (quoted by Sangeetha et al., arXiv:1710.05976, 2017).", "The measured ordered moment of its Mn atoms is 3.85 μB, at 5 K, by neutron diffraction, on a powder (Gibson et al., Physical Review B, 2015).", "A real order can be non-collinear, or repeat over a longer distance than any of the few arrangements that are calculated.", "An ordered moment that is measured by neutrons includes the orbital part, and in an antiferromagnet is lowered by zero-point fluctuations of the spins, while a calculated one is the spin within a sphere."], "ground_state": {"method": "r²SCAN+rVV10", "program": "dft", "energy_above_hull_meV_per_atom": 8}, "notes_on_the_results": {"notes": ["By their coarse meshes of k-points, the list's energies can be several meV off.", "Spins are opposed in all of the Mn–Mn pairs at 3.19 Å and in none at 4.60 Å. The spins form alternating (001) layers, 1.8 to 5.8 Å apart.", "This is the lowest state found from ten collinear starts. The list's distances and energies, per Mn, are from rougher runs with fewer k-points, on the structure relaxed from parallel spins. With the two compared states relaxed and with the full k-points, this state lies 216 meV per Mn below parallel spins. The list leaves out further states, from −178 up. In the list, the state at 0 is a metal."]}}